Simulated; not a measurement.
{"step": "NH2* + O* → NH* + OH*", "face": "Mo(321)", "about": "Part of a network of reactions for the thermal atomic layer deposition of Mo on itself. The slab was cut from the crystal at rev-vdW-DF2's lattice (a = 3.149 Å), and is 8.2 Å thick, with its lowest 45% of atoms held. It has narrow (110) terraces, between close-packed steps. In rev-vdW-DF2's tests of this slab with Cl, CO and an adatom, a finer k-mesh than the energies' moved an energy of adsorption by up to 0.02 eV (0.9%), a wider cell (where the site was the same) by 0.010 eV (0.5%), and more held layers by 0.007 eV (0.4%), where the percentages are of those energies' mean size.", "method": "Plane-wave PAW DFT in our DFT code. rev-vdW-DF2 made the structures and vibrations, from starts that learned potentials proposed, and r²SCAN+rVV10, optB88-vdW and RPBE are single points on those structures. optB88-vdW is close kin to rev-vdW-DF2, so their agreement shows little, and RPBE has no dispersion, so it binds large fragments too weakly. A star marks what is adsorbed. Each fragment is alone in its cell on a clean face, where a film that grows is crowded and rough. Energies are electronic, with no zero-point energy unless they say so. The slab is Mo66, with its lowest 30 atoms held, in a cell of 1.11 nm² by 25 Å, with a dipole correction. Its k-mesh is 2×2 shifted for structures and 3×3 for energies, which are extrapolated from a Gaussian smearing of 0.2 eV. Each energy had a search for lower electronic states. rev-vdW-DF2's also tested for a magnet, and the other methods have spin only where it found one. Wavenumbers are with the slab held still, so by the reduced mass the stretch of a bond to one of its atoms is too low, by up to about half where that atom is much the lighter. Reactants and products are each at their lowest found, and apart, from runs that aren't among those timed here. Atoms count as bonded within 1.22 times the sum of their covalent radii plus 0.1 Å, and hollows of different stacking aren't told apart.", "search": "The learned potential PET-MAD began 18 scans and 40 guesses with the bonds half made, and refined the lowest, which it also tried at 24 other places. Another learned potential climbed from 32 copies of the lowest tops. DFT tried 2 of the lowest paths, and a lower one may exist. Moves between sites and conformers are taken to be faster than the step. One calculator jumped between all these structures, which is the likely cause of any warning on its trajectory's energy.", "known_errors": ["Against 15 barriers of small molecules on Ru, Rh, Ir and NiAl, derived from measurements (three are those of functionals that match molecular beams, one of them RPBE), the mean absolute error was 0.41 eV (46% of the mean size) in rev-vdW-DF2, 0.50 (55%) in r²SCAN+rVV10, 0.35 (39%) in optB88-vdW and 0.16 (18%) in RPBE. On average rev-vdW-DF2 put the 7 from the gas 0.56 eV (77%) too low, the 5 splittings on the surface 0.29 eV (31%) too low and the 3 recombinations 0.28 eV (22%) too high. In rev-vdW-DF2, 29 differences between them of over 0.2 eV (0.87 on average) were 58% off, and 86% had the right sign. So rev-vdW-DF2 missed our pass mark (0.2 eV and 25%, with differences under 50% off and 85% right in sign). RPBE met it. Trends between faces are barely tested. No measured case had a halogen, a precursor or a large ligand, or was on Mo or a silicide.", "A random 162 steps were searched again on PET-MAD alone, about three times as hard and from another seed. In rev-vdW-DF2 its top was over 0.1 eV lower (about 14% of a typical barrier) in 24, and that much higher in 11. Only 10 of the lower ones were converged saddles that lead to the products, and those were at most 0.5 eV lower.", "As a test of the program alone, VASP made r²SCAN+rVV10 single points on the same structures for 1099 steps of smaller fragments without spin. Its barriers differed from our DFT code's by a mean 0.004 eV (0.6% of their mean size), and by at most 0.03."], "outcome": "The top is a saddle that was converged on DFT's forces, with a negative curvature along its mode. DFT relaxations from its two sides gave the structures before and after it. Those could stop at 0.05 eV/Å, so either may be a shelf and no true minimum.", "top_above_the_reactants_eV": {"rev-vdW-DF2": 1.07, "r²SCAN+rVV10": 1.16, "optB88-vdW": 1.1, "RPBE": 1.27, "range": "0.20 eV, 17% of their mean size (0.09 eV without RPBE)"}, "reaction_energy_eV": {"rev-vdW-DF2": 0.38, "r²SCAN+rVV10": 0.37, "optB88-vdW": 0.4, "RPBE": 0.39, "range": "0.03 eV, 8% of their mean size (0.03 eV without RPBE)", "signs": "agree"}, "rates": {"about": "By transition-state theory, at kT/h over the highest in free energy of the top and the two sides, with no tunnelling, diffusion or count of equivalent paths. Where two fragments meet, a constant is per site, and is to be multiplied by both coverages. The adsorbate's atoms vibrate harmonically on a rigid slab, with imaginary modes and those under 50 cm⁻¹ raised to that, which understates the entropy of what is loosely bound.", "°C": [200, 300, 400], "forward": {"rev-vdW-DF2_zero_point_change_to_the_top_eV": -0.14, "rev-vdW-DF2_prefactor_over_the_top_at_300_°C_per_s": "2.8e+12", "log10_rate_constant_per_s": {"rev-vdW-DF2": [2.5, 4.3, 5.5], "r²SCAN+rVV10": [1.5, 3.5, 4.8], "optB88-vdW": [2.2, 4.0, 5.3], "RPBE": [0.4, 2.5, 4.0], "range": [2.1, 1.8, 1.5], "range_without_RPBE": [1.0, 0.8, 0.7]}}, "backward": {"rev-vdW-DF2_zero_point_change_to_the_top_eV": -0.1, "rev-vdW-DF2_prefactor_over_the_top_at_300_°C_per_s": "2.0e+12", "log10_rate_constant_per_s": {"rev-vdW-DF2": [6.0, 7.1, 7.8], "r²SCAN+rVV10": [5.0, 6.2, 7.1], "optB88-vdW": [5.9, 7.0, 7.8], "RPBE": [4.0, 5.4, 6.5], "range": [2.0, 1.7, 1.3], "range_without_RPBE": [1.0, 0.9, 0.7]}}}, "in_rev-vdW-DF2": {"apart": {"NH2*": "N to 2 Mo", "O*": "O to 3 Mo", "NH*": "N to 3 Mo", "OH*": "O to 2 Mo"}, "along_the_path": {"before": {"eV_against_the_top_on_the_structures_mesh": -0.91, "parting_N1–H2_Å": 1.03, "forming_H2–O4_Å": 2.5, "bonded": "N to 2 Mo; O to 3 Mo"}, "top": {"eV_against_the_top_on_the_structures_mesh": 0.0, "parting_N1–H2_Å": 1.52, "forming_H2–O4_Å": 1.11, "bonded": "N to 2 Mo; O to 3 Mo"}, "after": {"eV_against_the_top_on_the_structures_mesh": -0.06, "parting_N1–H2_Å": 2.14, "forming_H2–O4_Å": 0.99, "bonded": "N to 2 Mo; O to 3 Mo"}}, "at_the_top": {"bonds_to_the_slab_Å": {"N1–Mo(s)": [2.04, 2.06], "O4–Mo(s)": [2.11, 2.13, 2.21]}, "own_bonds_Å": {"N1–H3": 1.03, "H2–O4": 1.11}, "bader_charge_e": -1.56, "bader_charges_e": {"N1": -1.3, "H2": 0.57, "H3": 0.36, "O4": -1.19}, "work_function_eV": {"clean": 4.45, "with_it": 4.29}, "d_band_centre_of_the_bonded_atoms_when_clean_eV": -0.19, "largest_move_of_a_slab_atom_Å": 0.12, "wavenumbers_cm-1": "549i 273 332 362 424 552 595 679 814 1080 1451 3337", "structure_Å": "N1 0.00 0.00 1.39; H2 0.95 1.11 1.00; H3 -0.10 -0.05 2.42; O4 1.53 1.81 0.35; Mo(s) -1.54 0.41 0.11; Mo(s) 0.53 -1.48 0.07; Mo(s) 0.48 1.16 -1.49; Mo(s) 3.39 1.67 -0.67; Mo(s) 1.43 3.65 -0.67"}}, "run_times": ["a search for a fragment's poses with the learned potential PET-MAD (69 atoms): 84 s on 16 vCPUs (AMD EPYC).", "a search for a step's saddles with the learned potential PET-MAD (70 atoms): 871 s on 16 vCPUs (AMD EPYC).", "rev-vdW-DF2 search for a saddle and its ends in our DFT code, with the learned potential PET-MAD choosing the steps (70 atoms): 1,107 s on 16 vCPUs (Intel Xeon).", "rev-vdW-DF2 relaxation of a slab in our DFT code (66 atoms): 29 s on 16 vCPUs (AMD EPYC).", "rev-vdW-DF2 single point on a slab in our DFT code, with a search for lower electronic states, 3 runs (66 to 70 atoms): 16 to 433 s each on 16 vCPUs (AMD EPYC).", "r²SCAN+rVV10 single point on a slab in our DFT code, with a search for lower electronic states, 2 runs (66 to 70 atoms): 117 to 218 s each on 16 vCPUs (AMD EPYC).", "optB88-vdW single point on a slab in our DFT code, with a search for lower electronic states, 2 runs (66 to 70 atoms): 36 to 86 s each on 16 vCPUs (AMD EPYC).", "RPBE single point on a slab in our DFT code, with a search for lower electronic states, 2 runs (66 to 70 atoms): 34 to 56 s each on 16 vCPUs (AMD EPYC).", "searches for saddles and their ends with a learned potential, and not DFT (70 atoms): 9 s on one shared H100.", "rev-vdW-DF2 force constants of an adsorbate by finite differences in our DFT code (70 atoms): 447 s on 16 vCPUs (AMD EPYC)."]}